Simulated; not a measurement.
{"title": "Surface group's replacement, on α-cristobalite SiO₂(101) with 4.9 single silanols per nm²: H₂S replaces a surface OH with SH, releasing H₂O", "sort": "surface group's replacement", "process": "Steps of this sort occur in a surface's treatment before or during atomic layer deposition. These molecules and this surface are one of many combinations that were calculated for comparison, and need not be a working process.", "equation": "OH* + H₂S → SH* + H₂O", "notation": "A star marks what is bound to the surface.", "surface": "α-cristobalite SiO₂(101) with 4.9 single silanols per nm²", "molecules": ["H₂S, hydrogen sulfide", "H₂O, water"], "series": [{"series": "on several surfaces: H₂S replaces a surface OH with SH, releasing H₂O", "what_changes": "the surface", "here": "α-cristobalite SiO₂(101) with 4.9 single silanols per nm²"}, {"series": "on α-cristobalite SiO₂(101) with 4.9 single silanols per nm²: HY replaces a surface OH with Y, releasing H₂O", "what_changes": "the molecule HY", "here": "H₂S"}], "method": {"slab": "The slab was cut from the bulk crystal, with two sheets of tetrahedra. Its lowest layers are held at the bulk's places, and their cut bonds are capped with H. Its top was annealed with the learned potential PET-MAD-S 1.6, and r²SCAN+rVV10 then chose among several forms. The cell has r²SCAN+rVV10's own lattice constants. For this record DFT relaxed all but the 40 held atoms of the slab's 112 (Si₃₂H₁₆O₆₄), in a periodic cell of 12.86 by 12.86 Å at 99° (1.63 nm²) that is 25 Å high. Any DFT that went into making the slab beforehand, as for its lattice constants, was done in our DFT code, another plane-wave PAW code.", "dft": "Plane-wave PAW DFT in VASP 6.6.1, with a cutoff of 500 eV, the Γ point alone, Gaussian smearing of 0.01 eV and a dipole correction. Each gas is one molecule in a box, at the same cutoff. The PAW datasets are VASP's H_GW, O_GW_new, S_h and Si, whose projectors are applied in real space on slabs. Structures were converged on r²SCAN+rVV10's own forces, to 0.03 eV/Å unless a doubt says otherwise, by our optimiser, in which a learned potential only chooses the next point. Each energy is then a single point from a fresh start, with its total moment held at a whole number. Where a closed shell on a slab had orbitals that polarise easily, or a narrow gap, a start with opposed moments was tried too, and a triplet if that won, if the gap was narrow or, in r²SCAN+rVV10, if one atom had filled and empty levels close together. A molecule with a small gap was tried at other total moments. Other methods began from r²SCAN+rVV10's moments, and on a slab kept an open shell's total. The lowest state is given, and that search can miss a lower one. The values in HSE06-D3(BJ), rev-vdW-DF2 and RPBE are such single points on r²SCAN+rVV10's structures, and not those methods' own minima or saddles. RPBE has no dispersion term, so can put a state that dispersion binds, as it does a large adsorbed molecule, far too high. Short launches in RPBE start each run, seed its spins, and print the charges of r²SCAN+rVV10's orbitals, which they then hold still. Their energies and forces, of which VASP can warn, aren't used.", "search": "Paths were searched with the potential PET-MAD (PET-MAD-S 1.6, learned from r²SCAN without spin), with D3(BJ) added. From 4 choices of reacting atoms it relaxed 202 poses with the bonds half made, tried to climb from 22 of them to saddles, and drove the bonds from 20 other starts, and found 29 paths, repeats included. The choices were of these sorts: in place of an OH bonded to one Si, with the molecule's hydrogen going straight to the OH; in place of an OH bonded to one Si, with the molecule's proton passed on by an OH bonded to one Si. A second learned potential made 136 further searches for saddles and relaxed 200 poses of the adsorbed gas. 7 of the lowest paths were then tried in DFT. The record gives one that runs downhill from the gas if there is one, and otherwise the lowest, preferring those without side reactions. Each saddle has a negative curvature in DFT, and was followed down on both sides. A lower path, or another reaction altogether, may exist. Any barrier between the gas and the path's start wasn't searched for in DFT.", "clusters": "A value “on a cluster” is the slab's in HSE06-D3(BJ), plus the named method's less HSE06-D3(BJ)'s on H6O4SSi, which is cut from each structure around the reacting atoms, with H on its 3 cut bonds. A gas is its own cluster. Those runs are PySCF's, all-electron and scalar-relativistic (X2C), with density fitting and no counterpoise correction. The functionals are in x2c-TZVPPall with added diffuse functions, and the VV10 and rVV10 terms are evaluated on densities that were converged without them. CCSD(T) is on restricted Hartree–Fock orbitals in x2c-TZVPPall, with a frozen core, and without the empty natural orbitals that MP2 and HSE06 hardly fill. MP2 adds those orbitals and the step to x2c-QZVPPall with diffuse functions, without extrapolating. Whatever the cluster leaves out, such as most of a molecule's binding by dispersion, stays the hybrid's. As a test of the cut, the change from r²SCAN+rVV10 to HSE06-D3(BJ) in the barrier differs by 0.01 eV between cluster and slab, or 1% of that value. In six other cases, ωB97M-V's values on a cluster lay a mean 0.07 eV (6%) from its values on the whole slab in our DFT code, mostly binding more, and 0.19 eV (25%) for one adsorption.", "zero_point_terms": "They are harmonic, from the vibrations of 9 atoms at and around the reacting bonds, with all the others held. Each is for r²SCAN+rVV10's own states, and needn't suit a method whose value is between others. DFT's are from central differences of 0.03 Å, which soften the turning of an X–H, so that a free H₂'s or HF's reads up to about 200i cm⁻¹. "}, "known_errors": ["This sort of step hasn't been checked against measurements. Where 17 of our saddles' energies from the gas were set against experiments, mostly for small molecules on silicon and metals, r²SCAN+rVV10 was off by 0.38 eV on average (70% of their mean size), and too low in 16. On the same structures the error was 0.30 eV (55%) in rev-vdW-DF2, 0.28 eV (51%) in RPBE. These checks, and any counts of repeated searches, are from calculations in our DFT code, another code. On our DFT code's structures for 81 cases, VASP's barriers and energies differed from that code's by a mean 0.016 eV in r²SCAN+rVV10 (1.4% of their mean size), by 0.009 eV or less in HSE06-D3(BJ) and RPBE (under 1%), and by 0.031 eV in rev-vdW-DF2 (3%). In the 38 quickest of 64 cases that were repeated whole, r²SCAN+rVV10's values differed by a median 0.013 eV (1%). But three of those searches ended with another path or site, and had values up to fourfold, or 1.5 eV, apart.", "In 97 random steps of this kind, searched with one potential, a second search with twice the tries found a path more than 0.1 eV lower, or one with no barrier, in 16, where barriers averaged 0.9 eV. Three slower ones hadn't ended, and neither search can find a mechanism that wasn't among its routes.", "In our DFT code, a finer k-mesh moved barriers and reaction energies by under 0.01 eV on average (under 1%), and by 0.17 eV at most.", "Energies are electronic ones, extrapolated to no smearing, with no zero-point, thermal or entropy terms and no spin–orbit coupling. They hold for this slab and coverage, and the slab's size wasn't varied for this case."], "reacting_bonds": {"site_and_mechanism": "in place of an OH bonded to one Si, with the molecule's hydrogen going straight to the OH", "bonds_to_form": ["H114–O105", "Si81–S113"], "bonds_to_break": ["S113–H114", "Si81–O105"]}, "outcome": "Two saddles were found on the path.", "values": [{"quantity": "barrier", "definition": "The energy of saddle 2 less that of the path's start. It's the path's largest rise from a minimum to a later saddle. In CCSD(T) on a cluster, HSE06-D3(BJ) and ωB97M-V on a cluster, another of the path's saddles or minima gives a larger value, which is the one given.", "eV": {"r²SCAN+rVV10": 1.49, "CCSD(T) on a cluster": 1.73, "HSE06-D3(BJ)": 1.49, "rev-vdW-DF2": 1.41, "RPBE": 1.66, "ωB97M-V on a cluster": 1.6}, "agreement": "The slab's 3 methods with dispersion span 0.08 eV, or 5% of r²SCAN+rVV10's value.", "zero_point_term_to_add_eV": {"r²SCAN+rVV10": 0.07}}, {"quantity": "saddle's energy from the gas", "definition": "The energy of saddle 2 less that of the reactants apart. It's negative where the saddle lies below the gas's level. In CCSD(T) on a cluster, HSE06-D3(BJ) and ωB97M-V on a cluster, another of the path's saddles or minima gives a larger value, which is the one given.", "eV": {"r²SCAN+rVV10": 1.11, "CCSD(T) on a cluster": 1.35, "HSE06-D3(BJ)": 1.07, "rev-vdW-DF2": 1.05, "RPBE": 1.54, "ωB97M-V on a cluster": 1.21}, "agreement": "The slab's 3 methods with dispersion agree on the sign, and span 0.06 eV, or 5% of r²SCAN+rVV10's value. RPBE, without dispersion, has the same sign as r²SCAN+rVV10.", "zero_point_term_to_add_eV": {"r²SCAN+rVV10": 0.14}}, {"quantity": "reverse barrier", "definition": "The energy of saddle 2 less that of the path's end. It's the largest such rise on the way back from the path's end. In CCSD(T) on a cluster, HSE06-D3(BJ) and ωB97M-V on a cluster, another of the path's saddles or minima gives a larger value, which is the one given.", "eV": {"r²SCAN+rVV10": 0.45, "CCSD(T) on a cluster": 0.6, "HSE06-D3(BJ)": 0.46, "rev-vdW-DF2": 0.35, "RPBE": 0.3, "ωB97M-V on a cluster": 0.55}, "agreement": "The slab's 3 methods with dispersion span 0.11 eV, or 24% of r²SCAN+rVV10's value.", "zero_point_term_to_add_eV": {"r²SCAN+rVV10": -0.03}}, {"quantity": "adsorption energy", "definition": "The energy of the path's start less that of the reactants apart. It's negative where the gas binds, before it reacts. Only places near the reacting sites were searched.", "eV": {"r²SCAN+rVV10": -0.38, "CCSD(T) on a cluster": -0.38, "HSE06-D3(BJ)": -0.42, "rev-vdW-DF2": -0.36, "RPBE": -0.12, "ωB97M-V on a cluster": -0.39}, "agreement": "The slab's 3 methods with dispersion agree on the sign, and span 0.06 eV, or 16% of r²SCAN+rVV10's value. RPBE, without dispersion, has the same sign as r²SCAN+rVV10.", "zero_point_term_to_add_eV": {"r²SCAN+rVV10": 0.07}}, {"quantity": "reaction energy", "definition": "The energy of the products apart less that of the reactants apart. It's negative where the step releases energy. The surface after was relaxed from this path's end, and may not be in its lowest form.", "eV": {"r²SCAN+rVV10": 0.61, "CCSD(T) on a cluster": 0.56, "HSE06-D3(BJ)": 0.45, "rev-vdW-DF2": 0.54, "RPBE": 0.49, "ωB97M-V on a cluster": 0.54}, "agreement": "The slab's 3 methods with dispersion agree on the sign, and span 0.16 eV, or 26% of r²SCAN+rVV10's value. RPBE, without dispersion, has the same sign as r²SCAN+rVV10.", "zero_point_term_to_add_eV": {"r²SCAN+rVV10": 0.04}}, {"quantity": "reaction energy to the lowest product found", "definition": "The same equation's energy, to the lowest product of a separate search over sites and conformers, which a learned potential proposed and DFT relaxed. No path to that product was calculated. This case's series take this value. Its route or site, before it relaxed: in place of an OH bonded to one Si, with the molecule's hydrogen going straight to the OH. In it Si74 is bonded to O67, O69, O50 and S113; S113 is bonded to H115 and Si74.", "eV": {"r²SCAN+rVV10": 0.48, "HSE06-D3(BJ)": 0.35, "rev-vdW-DF2": 0.41, "RPBE": 0.51}, "agreement": "The slab's 3 methods with dispersion agree on the sign, and span 0.13 eV, or 27% of r²SCAN+rVV10's value. RPBE, without dispersion, has the same sign as r²SCAN+rVV10."}, {"quantity": "reaction energy before anything leaves", "definition": "The energy of the path's end less that of the reactants apart.", "eV": {"r²SCAN+rVV10": 0.66, "CCSD(T) on a cluster": 0.75, "HSE06-D3(BJ)": 0.61, "rev-vdW-DF2": 0.7, "RPBE": 1.24, "ωB97M-V on a cluster": 0.66}, "agreement": "The slab's 3 methods with dispersion agree on the sign, and span 0.09 eV, or 14% of r²SCAN+rVV10's value. RPBE, without dispersion, has the same sign as r²SCAN+rVV10.", "zero_point_term_to_add_eV": {"r²SCAN+rVV10": 0.17}}, {"quantity": "desorption energy of what leaves", "definition": "The energy of the products apart less that of the path's end. It includes the surface's relaxation afterwards, and no barrier to it was searched for.", "eV": {"r²SCAN+rVV10": -0.05, "CCSD(T) on a cluster": -0.19, "HSE06-D3(BJ)": -0.17, "rev-vdW-DF2": -0.16, "RPBE": -0.75, "ωB97M-V on a cluster": -0.13}, "agreement": "The slab's 3 methods with dispersion agree on the sign, and span 0.12 eV. RPBE, without dispersion, has the same sign as r²SCAN+rVV10.", "zero_point_term_to_add_eV": {"r²SCAN+rVV10": -0.12}}], "rate_constants": {"about": "log₁₀ of rates in s⁻¹ over one saddle at one site, by harmonic transition-state theory. Each takes its method's energies, and r²SCAN+rVV10's quantum vibrations of the atoms that the zero-point terms cover, with those under 50 cm⁻¹ raised to that. The spread is that of the methods with dispersion. It isn't the whole error, since tunnelling, other paths, anharmonic motion and the other atoms' entropy are left out. None is given where a barrier is too low for the theory, or from a molecule that the method binds by under 3kT. They haven't been checked against measurements, and aren't rates of growth or etching.", "tables": [{"of": "From the gas over saddle 2. It's for a free site and an ideal gas at 1 Torr, and holds while adsorbed molecules mostly desorb again. None is given where they would mostly fill the site. In CCSD(T) on a cluster and ωB97M-V on a cluster another saddle or minimum gives a larger rise, so there the step is probably slower.", "rates": [{"celsius": 100, "log10_per_second": {"r²SCAN+rVV10": -15.1, "CCSD(T) on a cluster": -17.3, "HSE06-D3(BJ)": -14.5, "rev-vdW-DF2": -14.3, "RPBE": -20.9, "ωB97M-V on a cluster": -15.5}, "spread_in_decades": 3.0}, {"celsius": 200, "log10_per_second": {"r²SCAN+rVV10": -11.6, "CCSD(T) on a cluster": -13.3, "HSE06-D3(BJ)": -11.1, "rev-vdW-DF2": -10.9, "RPBE": -16.1, "ωB97M-V on a cluster": -11.9}, "spread_in_decades": 2.4}, {"celsius": 300, "log10_per_second": {"r²SCAN+rVV10": -9.2, "CCSD(T) on a cluster": -10.7, "HSE06-D3(BJ)": -8.8, "rev-vdW-DF2": -8.7, "RPBE": -13.0, "ωB97M-V on a cluster": -9.5}, "spread_in_decades": 2.0}, {"celsius": 400, "log10_per_second": {"r²SCAN+rVV10": -7.6, "CCSD(T) on a cluster": -8.8, "HSE06-D3(BJ)": -7.2, "rev-vdW-DF2": -7.1, "RPBE": -10.8, "ωB97M-V on a cluster": -7.8}, "spread_in_decades": 1.7}]}, {"of": "From the path's start over saddle 2. The molecule can desorb instead, so this doesn't rank gases by how readily they react. In CCSD(T) on a cluster and ωB97M-V on a cluster another saddle or minimum gives a larger rise, so there the step is probably slower.", "rates": [{"celsius": 100, "log10_per_second": {"r²SCAN+rVV10": -9.4, "CCSD(T) on a cluster": -11.6, "HSE06-D3(BJ)": -9.2, "rev-vdW-DF2": -8.3, "RPBE": null, "ωB97M-V on a cluster": -9.8}, "spread_in_decades": 3.3}, {"celsius": 200, "log10_per_second": {"r²SCAN+rVV10": -5.0, "CCSD(T) on a cluster": -6.7, "HSE06-D3(BJ)": -4.8, "rev-vdW-DF2": -4.1, "RPBE": null, "ωB97M-V on a cluster": -5.3}, "spread_in_decades": 2.6}, {"celsius": 300, "log10_per_second": {"r²SCAN+rVV10": -2.1, "CCSD(T) on a cluster": -3.5, "HSE06-D3(BJ)": -2.0, "rev-vdW-DF2": -1.4, "RPBE": null, "ωB97M-V on a cluster": -2.4}, "spread_in_decades": 2.1}, {"celsius": 400, "log10_per_second": {"r²SCAN+rVV10": -0.1, "CCSD(T) on a cluster": -1.3, "HSE06-D3(BJ)": 0.0, "rev-vdW-DF2": 0.5, "RPBE": null, "ωB97M-V on a cluster": -0.3}, "spread_in_decades": 1.8}]}]}, "notes": ["HSE06-D3(BJ)'s exact exchange is on VASP's coarser grid (PRECFOCK = Fast). "], "states": {"about": "All of these are r²SCAN+rVV10's, unless a key names another method. An atom's number is its place in the cell, and a bonded neighbour is any atom within about 1.3 times the sum of the covalent radii, which at a saddle can be a mere contact. Energies count from the surface before the step, with any arriving gas far away. An imaginary wavenumber is from DFT's curvature along a direction that the optimiser's model gave, so its size is roughly a lower limit. Stiff vibrations are the harmonic ones above 1300 cm⁻¹, of the atoms around the reacting bonds alone. A slab's gap and edges are those of the whole thin slab at its k-points, surface states and underside included, so they aren't the material's own. Where a molecule has no bound empty level, its LUMO is a state of its box. The dipole is the whole cell's, and is positive where its positive end is on top. Bader's charges are from VASP's smooth valence density, in basins that critic2 found, and in tests lay up to 0.23 e from those of our DFT code (about 6% of Si's, and 10% of H's). ", "in_order": [{"state": "the surface before the step", "is": "a minimum", "lengths_Å": {"Si81–O105": 1.63}, "stiff_vibrations_per_cm": [3772], "bonded_neighbours_Å": {"Si81": "O85 1.62, O78 1.62, O57 1.62, O105 1.63", "O105": "H109 0.96, Si81 1.63"}, "bader_charges_e": {"Si81": 3.24, "O105": -1.47}, "gap_eV": {"r²SCAN+rVV10": 6.71, "HSE06-D3(BJ)": 7.75}, "band_edges_from_the_vacuum_eV": {"r²SCAN+rVV10": {"highest_filled": -8.31, "lowest_empty": -1.59}, "HSE06-D3(BJ)": {"highest_filled": -9.19, "lowest_empty": -1.44}}, "dipole_e_Å": -0.1}, {"state": "the arriving gas", "is": "a molecule of H₂S", "lengths_Å": {"S113–H114": 1.34}, "stiff_vibrations_per_cm": [2692, 2705], "bonded_neighbours_Å": {"S113": "H114 1.34, H115 1.34", "H114": "S113 1.34"}, "bader_charges_e": {"S113": 0.12, "H114": -0.06}, "homo_lumo_gap_eV": {"r²SCAN+rVV10": 6.15, "HSE06-D3(BJ)": 6.45}}, {"state": "the path's start", "is": "a minimum", "energy_eV": -0.38, "lengths_Å": {"H114–O105": 2.06, "Si81–S113": 4.32, "S113–H114": 1.35, "Si81–O105": 1.63}, "stiff_vibrations_per_cm": [2583, 2689, 3749], "bonded_neighbours_Å": {"Si81": "O85 1.62, O78 1.62, O57 1.62, O105 1.63", "O105": "H109 0.97, Si81 1.63", "S113": "H115 1.34, H114 1.35", "H114": "S113 1.35"}, "bader_charges_e": {"Si81": 3.24, "O105": -1.48, "S113": 0.03, "H114": 0.05, "sum over the atoms from the gas": 0.04}, "gap_eV": {"r²SCAN+rVV10": 5.51, "HSE06-D3(BJ)": 6.23}, "dipole_e_Å": 0.09}, {"state": "saddle 1", "is": "a saddle", "energy_eV": 1.09, "lengths_Å": {"H114–O105": 1.07, "Si81–S113": 2.6, "S113–H114": 1.85, "Si81–O105": 1.75}, "angles_deg": {"S113–H114–O105": 130, "Si81–O105–H114": 101, "H114–S113–Si81": 57, "O105–Si81–S113": 72}, "imaginary_wavenumber_per_cm": 272, "stiff_vibrations_per_cm": [2256, 2687, 3087], "bonded_neighbours_Å": {"Si81": "O78 1.61, O85 1.62, O57 1.67, O105 1.75, S113 2.60", "O105": "H109 1.00, H114 1.07, Si81 1.75", "S113": "H115 1.34, Si81 2.60", "H114": "O105 1.07"}, "bader_charges_e": {"Si81": 3.2, "O105": -1.48, "S113": -0.54, "H114": 0.61}, "gap_eV": {"r²SCAN+rVV10": 4.62, "HSE06-D3(BJ)": 5.27}, "dipole_e_Å": 0.03}, {"state": "intermediate 1", "is": "a minimum", "energy_eV": 1.03, "lengths_Å": {"H114–O105": 0.98, "Si81–S113": 2.34, "S113–H114": 2.21, "Si81–O105": 1.83}}, {"state": "saddle 2", "is": "a saddle", "energy_eV": 1.11, "lengths_Å": {"H114–O105": 0.98, "Si81–S113": 2.25, "S113–H114": 2.24, "Si81–O105": 2.02}, "angles_deg": {"S113–H114–O105": 110, "Si81–O105–H114": 105, "H114–S113–Si81": 66, "O105–Si81–S113": 79}, "stiff_vibrations_per_cm": [1639, 2705, 3273, 3554], "bonded_neighbours_Å": {"Si81": "O78 1.63, O85 1.65, O57 1.68, O105 2.02, S113 2.25", "O105": "H114 0.98, H109 0.99, Si81 2.02", "S113": "H115 1.34, Si81 2.25", "H114": "O105 0.98"}, "bader_charges_e": {"Si81": 3.12, "O105": -1.4, "S113": -0.62, "H114": 0.68}, "gap_eV": {"r²SCAN+rVV10": 4.76, "HSE06-D3(BJ)": 5.43}, "dipole_e_Å": 0.17}, {"state": "the path's end", "is": "a minimum", "energy_eV": 0.66, "lengths_Å": {"H114–O105": 0.96, "Si81–S113": 2.12, "S113–H114": 2.86, "Si81–O105": 2.61}, "stiff_vibrations_per_cm": [1624, 2646, 3573, 3779], "bonded_neighbours_Å": {"Si81": "O85 1.63, O78 1.63, O57 1.63, S113 2.12", "O105": "H114 0.96, H109 0.97", "S113": "H115 1.35, Si81 2.12", "H114": "O105 0.96"}, "bader_charges_e": {"Si81": 3.12, "O105": -1.32, "S113": -0.64, "H114": 0.67}, "gap_eV": {"r²SCAN+rVV10": 5.16, "HSE06-D3(BJ)": 5.85}, "dipole_e_Å": 0.04}, {"state": "the surface after the step", "is": "a minimum", "lengths_Å": {"Si81–S113": 2.13}, "stiff_vibrations_per_cm": [2663], "bonded_neighbours_Å": {"Si81": "O85 1.62, O78 1.62, O57 1.62, S113 2.13", "S113": "H115 1.34, Si81 2.13"}, "bader_charges_e": {"Si81": 3.12, "S113": -0.64}, "gap_eV": {"r²SCAN+rVV10": 5.7, "HSE06-D3(BJ)": 6.4}, "band_edges_from_the_vacuum_eV": {"r²SCAN+rVV10": {"highest_filled": -7.22, "lowest_empty": -1.52}, "HSE06-D3(BJ)": {"highest_filled": -7.82, "lowest_empty": -1.42}}, "dipole_e_Å": 0.0}, {"state": "the leaving gas", "is": "a molecule of H₂O", "lengths_Å": {"H114–O105": 0.96}, "stiff_vibrations_per_cm": [1637, 3783, 3886], "bonded_neighbours_Å": {"O105": "H114 0.96, H109 0.96", "H114": "O105 0.96"}, "bader_charges_e": {"O105": -1.24, "H114": 0.62}, "homo_lumo_gap_eV": {"r²SCAN+rVV10": 7.2, "HSE06-D3(BJ)": 7.96}}]}, "structures": {"about": "Positions in Å of the reacting groups and the atoms that hold them, with the vacuum along +z. The slab is periodic in its plane, so two bonded atoms may be printed a cell apart. The minima and saddles are r²SCAN+rVV10's.", "the path's start": "O57 5.26 11.14 11.60; O78 3.76 13.12 12.42; Si81 5.09 12.26 12.76; O85 6.34 13.28 12.83; O105 4.92 11.54 14.21; H109 4.87 10.58 14.21; S113 2.59 13.02 16.20; H114 3.47 12.44 15.36; H115 3.51 13.82 16.75", "saddle 1": "O57 5.28 11.19 11.65; O78 3.66 12.96 12.41; Si81 5.03 12.27 12.90; O85 6.36 13.20 12.86; O105 5.01 10.99 14.10; H109 4.99 10.00 13.96; S113 4.28 13.32 15.16; H114 4.65 11.52 14.95; H115 5.45 13.65 15.73", "saddle 2": "O57 5.34 11.16 11.79; O78 3.73 13.06 12.46; Si81 5.05 12.27 13.01; O85 6.42 13.17 12.81; O105 4.14 10.68 13.85; H109 4.47 9.76 13.74; S113 4.92 12.94 15.16; H114 4.13 10.88 14.81; H115 6.24 13.02 15.37", "the path's end": "O57 5.40 11.16 11.83; O78 3.80 13.07 12.51; Si81 5.19 12.33 12.95; O85 6.37 13.43 12.80; O105 3.52 10.51 13.82; H109 3.92 9.63 13.96; S113 5.44 11.89 15.01; H114 2.90 10.66 14.54; H115 6.46 12.76 15.16"}, "run_times": ["search for the step's paths with the learned potential PET-MAD and D3(BJ) (115 atoms): 4,755 s on 16 vCPUs (AMD EPYC).", "first guesses at the step's saddles with the learned potential PET-MAD and D3(BJ) (115 atoms): 343 s on 16 vCPUs (AMD EPYC).", "searches for saddles and their ends with a learned potential, and not DFT, 3 runs (115 atoms): 21 to 331 s each on one shared H100.", "relaxations with a learned potential, and not DFT, 2 runs (112 to 115 atoms): 40 to 42 s each on one shared H100.", "checks of the proposed structures with the learned potential PET-MAD and D3(BJ), 2 runs (115 atoms): 36 to 213 s each on 8 vCPUs (AMD EPYC).", "search for the lowest product with the learned potential PET-MAD and D3(BJ) (115 atoms): 366 s on 16 vCPUs (AMD EPYC).", "single points of a molecule or a capped cluster in HSE06-D3(BJ), ωB97M-V, r²SCAN+rVV10, in a triple-zeta basis, in PySCF, 8 runs (3 to 12 atoms): 9 to 67 s each on 8 vCPUs (AMD EPYC, Intel Xeon).", "CCSD(T) of a molecule or a capped cluster in a triple-zeta basis, with MP2 in a quadruple-zeta one, in PySCF, 8 runs (3 to 12 atoms): 7 to 131 s each on 8 vCPUs (AMD EPYC, Intel Xeon)."]}